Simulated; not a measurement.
{"step": "AlCl3* → AlCl2* + Cl*", "covered_by": "Ni*, 21 in the cell, or 22.4 a nm²", "face": "NiAl(110)", "about": "Part of a network of reactions for the thermal atomic layer deposition of NiAl on itself. The slab was cut from the crystal at rev-vdW-DF2's lattice (a = 2.881 Å), and is 6.2 Å thick, with its lowest 50% of atoms held and Al and Ni outermost. In rev-vdW-DF2 it had the lowest surface energy of 8 endings of 5 low-index faces that aren't polar, each in its smallest cell, at chemical potentials midway between those of the film's equilibria with its two neighbouring solids. In rev-vdW-DF2's tests of this slab with Cl, CO and an adatom, a finer k-mesh than the energies' moved an energy of adsorption by up to 0.02 eV (1.2%), a wider cell (where the site was the same) by 0.01 eV (1.1%), and more held layers by 0.04 eV (2.9%), where the percentages are of those energies' mean size.", "method": "Plane-wave PAW DFT in our DFT code. rev-vdW-DF2 made the structures and vibrations, from starts that learned potentials proposed, and r²SCAN+rVV10, optB88-vdW and RPBE are single points on those structures. optB88-vdW is close kin to rev-vdW-DF2, so their agreement shows little. RPBE has no dispersion, so it binds large fragments too weakly, to the slab and to each other. A star marks what is adsorbed. Energies are electronic, with no zero-point energy unless they say so. PET-MAD ran with D3 dispersion. The slab is Al32Ni32, with its lowest 32 atoms held, in a cell of 0.94 nm² by 25 Å, with a dipole correction. Its k-mesh is 2×2 shifted for structures and 3×3 for energies, which are extrapolated from a Gaussian smearing of 0.2 eV. Each energy had a search for lower electronic states. rev-vdW-DF2's also tested for a magnet, and the other methods have spin only where it found one. But r²SCAN+rVV10, which favours magnets, was tried with spin on this layer in any case. In a bond or a structure the slab's atoms are marked (s) and the layer's (l), and z is from the slab's highest atom under the layer alone. Atoms count as bonded within 1.22 times the sum of their covalent radii plus 0.1 Å, and hollows of different stacking aren't told apart. Wavenumbers are with the slab held still, so by the reduced mass the stretch of a bond to one of its atoms is too low, by up to about half where that atom is much the lighter. The layer is held still too, so the stretch of a heavy atom's bond to one of its light atoms can be several times too low. The layer serves as the surface. Its atoms stay near their places in the lowest arrangement found in which all touch the slab, and none of the slab's moves by over about 1.8 Å. Each energy is taken against that layer alone. Whatever the equation names is added to the whole layer. Whether such a layer would form, or last at a process's temperature, isn't tested here. Each reactant and product is at its lowest found, in a cell of its own with the whole layer.", "the_layer_alone_in_rev-vdW-DF2": {"copies_by_their_bonds": {"Ni to 1 Al and 1 Ni": 8, "Ni to 2 Al and 1 Ni": 6, "Ni to 1 Al": 4, "Ni to 2 Al and 2 Ni": 2, "Ni to 1 Ni": 1}, "contacts_of_bonding_length_between_copies": {"Ni–Ni": 63}}, "search": "The learned potential PET-MAD began 18 scans and 40 guesses with the bonds half made, and refined the lowest. DFT tried 2 of its lowest paths, and a lower one may exist. Moves between sites are taken to be faster than the step.", "known_errors": ["Against 15 barriers of small molecules on Ru, Rh, Ir and NiAl, derived from measurements (three are those of functionals that match molecular beams, one of them RPBE), the mean absolute error was 0.41 eV (46% of the mean size) in rev-vdW-DF2, 0.50 (55%) in r²SCAN+rVV10, 0.35 (39%) in optB88-vdW and 0.16 (18%) in RPBE. On average rev-vdW-DF2 put the 7 from the gas 0.56 eV (77%) too low, the 5 splittings on the surface 0.29 eV (31%) too low and the 3 recombinations 0.28 eV (22%) too high. In rev-vdW-DF2, 29 differences between them of over 0.2 eV (0.87 on average) were 58% off, and 86% had the right sign. So rev-vdW-DF2 missed our pass mark (0.2 eV and 25%, with differences under 50% off and 85% right in sign). RPBE met it. Trends between faces are barely tested. No measured case had a halogen, a precursor or a large ligand, or was on Mo or a silicide.", "In all 26 whole reactions that were checked against tabulated enthalpies (of metal halides, carbonyls and RuO₄), all four methods put the way from the gaseous precursor to the film too far uphill, by a mean 1.6 to 1.9 eV a molecule (47% to 57% of the mean size). Their spread doesn't show this error, and how it's shared among the steps is unknown.", "That check is of clean faces. Among spectators only two values were checked, water's binding among O on Ru and CO's barrier to burning among O on Rh (with 0.44 of a layer, against the measured 0.5), and the mean absolute error was 0.18 eV (20% of the mean size) in rev-vdW-DF2, 0.33 (37%) in r²SCAN+rVV10, 0.18 (21%) in optB88-vdW and 0.27 (30%) in RPBE. These are too few for a pass.", "A lower arrangement may exist. A fragment that is no step's reactant has seldom had such a start.", "Of 161 random states and tops on covered faces, a search twice as long from another seed found one lower by over 0.1 eV for 29 (18%), by 1.12 eV at most, and only a higher one for 25. It found one for 1 of the 2 that had none.", "In 14 random cases with no spin in the narrower cells, VASP's r²SCAN+rVV10 gave the saddles' heights over their two ends within 0.008 eV of this program's on average (1.0% of their mean size), and 0.04 eV at worst."], "outcome": "The top is a saddle that was converged on DFT's forces, with a negative curvature along its mode. DFT relaxations from its two sides gave the structures before and after it. Those could stop at 0.05 eV/Å, so either may be a shelf and no true minimum.", "top_above_the_reactants_eV": {"covered": {"r²SCAN+rVV10": 0.32, "optB88-vdW": 0.33, "RPBE": 0.7}, "clean": {"rev-vdW-DF2": 0.35, "r²SCAN+rVV10": 0.31, "optB88-vdW": 0.4, "RPBE": 0.47}}, "top_above_the_free_molecule_eV": {"covered": {"r²SCAN+rVV10": -2.91, "optB88-vdW": -2.46, "RPBE": -1.4, "signs": "agree"}, "clean": {"rev-vdW-DF2": -1.34, "r²SCAN+rVV10": -1.52, "optB88-vdW": -1.33, "RPBE": -0.32}}, "rise_of_the_top_from_the_clean_face_eV": {"r²SCAN+rVV10": -1.39, "RPBE": -1.08, "signs": "agree"}, "rates": {"about": "By transition-state theory, at kT/h over the highest in free energy of the top and the two sides, with no tunnelling, diffusion or count of equivalent paths. Where two fragments meet, a constant is per site, and is to be multiplied by both coverages. The adsorbate's atoms vibrate harmonically on a rigid slab, with imaginary modes and those under 50 cm⁻¹ raised to that, which understates the entropy of what is loosely bound. They leave out the layer's own vibrations and the entropy of its arrangements. The products apart have no energy here, so no rise to them is counted.", "°C": [200, 300, 400], "forward": {"rev-vdW-DF2_zero_point_change_to_the_top_eV": -0.01, "rev-vdW-DF2_prefactor_over_the_top_at_300_°C_per_s": "4.6e+12", "log10_rate_constant_per_s": {"rev-vdW-DF2": [10.5, 10.9, 11.2], "r²SCAN+rVV10": [9.4, 10.0, 10.4], "optB88-vdW": [9.3, 9.9, 10.3], "RPBE": [5.3, 6.6, 7.5], "range": [5.2, 4.3, 3.7], "range_without_RPBE": [1.2, 1.0, 0.9]}}, "from_the_gas": {"about": "Of an ideal gas that is trapped at every collision, and then either leaves or takes this step, on 15 sites a nm².", "collisions_per_site_and_s_at_10_Pa": [7000.0, 6400.0, 5900.0], "log10_chance_per_collision": {"rev-vdW-DF2": [0.0, 0.0, 0.0], "r²SCAN+rVV10": [0.0, 0.0, 0.0], "optB88-vdW": [0.0, 0.0, 0.0], "RPBE": [0.0, 0.0, 0.0], "range": [0.0, 0.0, 0.0], "range_without_RPBE": [0.0, 0.0, 0.0]}}}, "in_rev-vdW-DF2": {"apart": {"AlCl3*": "Al to 6 Ni; Cl to 1 Ni (×3)", "Cl*": "Cl to 2 Ni"}, "along_the_path": {"before": {"eV_against_the_top_on_the_structures_mesh": -0.24, "parting_Al1–Cl3_Å": 2.27, "bonded": "Al to 6 Ni; Cl to 1 Ni (×3)"}, "top": {"eV_against_the_top_on_the_structures_mesh": 0.0, "parting_Al1–Cl3_Å": 2.72, "bonded": "Al to 6 Ni; Cl to 1 Ni (×2); Cl to 2 Ni"}, "after": {"eV_against_the_top_on_the_structures_mesh": -0.46, "parting_Al1–Cl3_Å": 4.07, "bonded": "Al to 5 Ni; Cl to 1 Ni (×2); Cl to 2 Ni"}}, "at_the_top": {"bonds_to_the_slab_Å": {"Al1–Ni(l)": [2.44, 2.45, 2.51, 2.61, 2.9, 2.93], "Cl2–Ni(l)": [2.27], "Cl3–Ni(l)": [2.17, 2.64], "Cl4–Ni(l)": [2.32]}, "own_bonds_Å": {"Al1–Cl2": 2.23, "Al1–Cl3": 2.72, "Al1–Cl4": 2.21}, "bader_charge_e": 0.17, "bader_charges_e": {"Al1": 2.1, "Cl2": -0.69, "Cl3": -0.54, "Cl4": -0.7}, "work_function_eV": {"the_layer_alone": 5.3, "with_it": 5.39}, "wavenumbers_cm-1": "110i 50 56 81 92 139 155 189 210 272 392 412", "moment_of_the_cell_μB": {"the_layer_alone": 1.29, "with_it": 0}, "structure_Å": "Al1 0.00 0.00 3.56; Cl2 1.99 -0.13 4.57; Cl3 -0.67 2.48 4.44; Cl4 -1.30 -1.34 4.75; Ni(l) 0.87 0.63 1.35; Ni(l) 2.64 -0.63 2.45; Ni(l) 0.57 -1.63 1.60; Ni(l) -0.96 1.91 2.37; Ni(l) -1.31 -0.19 1.42; Ni(l) -1.47 -2.33 2.66; Ni(l) -0.86 4.29 2.53"}}, "doubts": ["Some of these results are doubtful; see the notes after them."], "notes_on_the_results": {"doubts": ["AlCl3* moves distant atoms of the slab or the layer by up to 0.8 Å, so its energy may include a change of the face itself.", "AlCl3* has a moment in r²SCAN+rVV10 that differs from rev-vdW-DF2's by over 2 μB, so that energy may include the slab's own magnetism.", "AlCl3* had the program's warning on its electronic state: unconfirmed state.", "Cl* moves an atom of the slab or the layer by 1.38 Å, so it doesn't simply lie on the face as that was cut.", "Cl* has a moment in r²SCAN+rVV10 that differs from rev-vdW-DF2's by over 2 μB, so that energy may include the slab's own magnetism.", "The top has a moment in r²SCAN+rVV10 that differs from rev-vdW-DF2's by over 2 μB, so that energy may include the slab's own magnetism.", "The layer alone has a moment in r²SCAN+rVV10 and RPBE that differs from rev-vdW-DF2's by over 2 μB, so that energy may include the slab's own magnetism.", "The layer alone had the program's warning on its electronic state: unconfirmed state."]}, "run_times": ["a search for a fragment's layers with the learned potential PET-MAD (86 atoms): 1,406 s on 16 vCPUs (AMD EPYC).", "anneals by molecular dynamics, and relaxations with a learned potential, and not DFT (85 atoms): 86 s on one shared H100.", "relaxations with a learned potential, and not DFT (85 atoms): 1 s on one shared H100.", "rev-vdW-DF2 relaxation of a slab in our DFT code, 5 runs (85 atoms): 142 to 457 s each on 16 vCPUs (AMD EPYC, Intel Xeon).", "rev-vdW-DF2 single point on a slab in our DFT code, with a search for lower electronic states, 4 runs (85 to 89 atoms): 182 to 466 s each on 16 vCPUs (AMD EPYC, Intel Xeon).", "a search for a fragment's poses with the learned potential PET-MAD (89 atoms): 706 s on 16 vCPUs (AMD EPYC).", "a search for a step's saddles with the learned potential PET-MAD (89 atoms): 807 s on 16 vCPUs (AMD EPYC).", "rev-vdW-DF2 search for a saddle and its ends in our DFT code, with the learned potential PET-MAD choosing the steps (89 atoms): 1,043 s on 16 vCPUs (Intel Xeon).", "r²SCAN+rVV10 single point on a slab in our DFT code, with a search for lower electronic states, 3 runs (85 to 89 atoms): 127 to 1,963 s each on 16 vCPUs (AMD EPYC, Intel Xeon).", "optB88-vdW single point on a slab in our DFT code, with a search for lower electronic states, 2 runs (85 to 89 atoms): 116 to 643 s each on 16 vCPUs (AMD EPYC).", "RPBE single point on a slab in our DFT code, with a search for lower electronic states, 2 runs (85 to 89 atoms): 125 to 316 s each on 16 vCPUs (AMD EPYC, Intel Xeon).", "rev-vdW-DF2 force constants of an adsorbate by finite differences in our DFT code (89 atoms): 863 s on 16 vCPUs (Intel Xeon)."]}